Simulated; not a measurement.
{"formula": "HfZrO4", "space_group": "I4_1md", "property": "electronic permittivity and Born charges", "method": {"name": "HSE06 perturbation theory, with the ions held, on the structure from r²SCAN", "program": "dft", "known_error": "In our tests of HSE06 on 19 crystals without moments, the electronic permittivity was typically 2% from the measured one, and at worst 35% too low."}, "notes": ["The indices and the reflectance, at normal incidence, hold well below the gap and above the vibrations, and the polarisability is by Clausius and Mossotti's relation. A single permittivity is a mean over directions, and the single index and the reflectance follow from the mean electronic permittivity. The principal indices are listed lowest first, and the birefringence is their spread.", "Tensors have x along a and y in the plane of a and b, and a Born tensor is that of the atom at its site's listed position, with a row for each direction of the field. An element's sites are numbered in the structure's order.", "The structure's stability wasn't tested in HSE06.", "The values leave out spin–orbit coupling.", "The remaining notes are on the crystal's structure and ground state.", "The gap in r²SCAN is typically 20 to 30% too narrow, by our tests."], "structure": {"cell": {"a": 6.863, "c": 6.478}, "sites": [["Hf", "4a", 0, 0, 0], ["Zr", "4a", 0, 0, 0.5], ["O", "8b", 0, 0.1942, 0.7518], ["O", "8b", 0, 0.195, 0.2479]], "relaxed_in": "r²SCAN", "starting_structure": "a calculated one from the Alexandria database"}, "values": {"electronic_permittivity": 4.22, "refractive_index": 2.05, "principal_refractive_indices": [2.014, 2.014, 2.13], "birefringence": 0.116, "reflectance_below_the_gap": 0.119, "electronic_polarisability_Å3_per_formula_unit": 9.42, "electronic_permittivity_tensor": [[4.06, 0, 0], [0, 4.06, 0], [0, 0, 4.54]], "born_charges_e": [{"site": "Hf", "mean": 5.5, "tensor": [[5.8, 0, 0], [0, 4.6, 0], [0, 0, 6.09]]}, {"site": "Zr", "mean": 5.64, "tensor": [[5.98, 0, 0], [0, 4.76, 0], [0, 0, 6.18]]}, {"site": "O1", "mean": -2.81, "tensor": [[-1.34, 0, 0], [0, -4.03, -0.03], [0, -0.02, -3.08]]}, {"site": "O2", "mean": -2.76, "tensor": [[-1.33, 0, 0], [0, -3.88, 0.02], [0, 0.01, -3.06]]}]}, "ground_state": {"method": "r²SCAN", "program": "dft", "energy_above_hull_meV_per_atom": 52, "magnetic_order": "none"}, "notes_on_the_results": {"notes": ["The remaining notes are on the crystal's structure and ground state.", "Another structure of this formula, one from the Materials Project in space group I4_1md too but with its atoms arranged differently, lies 14 meV per atom below the crystal."]}, "run_times": {"this_property": ["HSE06 single point (12 atoms, 3×3×3 k-mesh): 13 s on 16 vCPUs (AMD EPYC).", "HSE06 DFPT permittivity and Born charges with their ground state (12 atoms, 3×3×3 k-mesh, further k-points of its own for the field's response): 46 s on 16 vCPUs (AMD EPYC).", "Together these used 16 vCPU-minutes."]}}